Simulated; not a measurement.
{"formula": "Na2CaGe", "space_group": "Pmmn", "property": "spin–orbit splittings at the band edges", "method": {"name": "r²SCAN with spin–orbit coupling", "program": "dft", "known_error": "In our tests on 11 semiconductors with no atom heavier than tellurium, r²SCAN's split-off energies were typically 5% under the measured ones (in Carrier and Wei, arXiv:cond-mat/0403409), while its gaps are usually too narrow, and its spin splittings have had only one test against measurement (Sakano et al., arXiv:1205.3005)."}, "notes": ["The bands, and so the gap, were made self-consistent with spin–orbit coupling, with no atom moved.", "The crystal has an inversion, which with time reversal keeps every level twofold, so no band's spins are split.", "Coordinates of k are in the reciprocal axes of the conventional cell."], "caution": "The crystal's structure or ground state is in some doubt; see the notes after the results.", "values": {"r²SCAN_gap_without_the_coupling_eV": 0.16, "r²SCAN_gap_with_the_coupling_eV": 0.15, "valence_top_at": "near k = (0, 0.42, 0.5)", "conduction_bottom_at": "near k = (0, 0, 0.07)", "valence_spin_splitting_meV": 0, "valence_spin_splitting_coefficient_α_eV_Å": 0, "conduction_spin_splitting_meV": 0, "conduction_spin_splitting_coefficient_α_eV_Å": 0}, "structure": {"origin_choice": 2, "cell": {"a": 5.085, "b": 5.945, "c": 6.989}, "sites": [["Na", "4e", 0.25, 0.0054, 0.1169], ["Ca", "2a", 0.25, 0.25, 0.5497], ["Ge", "2b", 0.25, 0.75, 0.7153]], "relaxed_in": "r²SCAN", "starting_structure": "a calculated one from the Alexandria database"}, "ground_state": {"method": "r²SCAN", "program": "dft", "energy_above_hull_meV_per_atom": 69, "magnetic_order": "none"}, "notes_on_the_results": {"notes": ["Without the coupling, neither edge is a threefold level that lies clear of the other bands, so no split-off energy is given.", "The remaining notes are on the crystal's structure and ground state.", "In r²SCAN, a gap as narrow as this crystal's is often half the real one, or less."]}, "run_times": {"this_property": ["r²SCAN+SOC single point with band energies (8 atoms, 72 k-points, with a search for the band edges over many further k-points): 11 s on 16 vCPUs (Intel Xeon)."]}}